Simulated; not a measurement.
{"formula": "Rb2CdUSe4", "space_group": "P2/m", "property": "magnetic ground state among collinear orders", "method": {"name": "r²SCAN+rVV10", "program": "dft", "known_error": "On compounds of Ce, Yb and the actinides in our tests, it told rightly whether a magnet has a net moment or is an antiferromagnet in 29 of 41, and gave moments to 30 of 43 that have no magnetic order. Its competing phases and elements may have used any of our builds. Put on one zero, their energies agreed within 0.13 meV per atom in nine of ten, but about one magnetic run in fifty ended in another state."}, "notes": ["The moments are spins alone, and a site's is that within a sphere whose radius is about 0.4 of its atom's shortest bond.", "A label such as Se1 counts that element's sites, in the structure's order.", "A partly filled 5f shell has several states in r²SCAN, and a calculation can end in one that is up to 0.1 eV per atom above the lowest, with another gap and another ranking of the magnetic orders.", "The moments on uranium are the spins alone, without the orbital moment, which opposes the spin and is usually as large or larger. The real moments on uranium, and their order, may be quite different, or they may vanish.", "r²SCAN puts the filled 5f levels of uranium too high and the empty ones too low, so the real gap may be much wider than r²SCAN's."], "caution": "Some of these results are doubtful; see the notes after them.", "values": {"magnetic_order": "antiferromagnetic", "kind_of_order_is_decided_in_this_method": false, "net_moment_μB_per_formula_unit": 0.0, "site_moments_μB": {"U": [2.01, -2.01], "Se1": [0.05, -0.05], "Se2": [0.04, -0.04]}, "list_of_orders": [{"order": "the ground state's order (spins opposed in none of the U–U pairs at 4.22 Å, all at 7.20 Å and none at 8.31 Å)", "energy_meV_per_magnetic_atom": -0.5}, {"order": "spins opposed in none of the U–U pairs at 4.22 Å, all at 7.20 Å and all at 8.31 Å", "energy_meV_per_magnetic_atom": -0.4}, {"order": "parallel spins", "energy_meV_per_magnetic_atom": 0}, {"order": "spins opposed in all of the U–U pairs at 4.22 Å, all at 7.20 Å and none at 8.31 Å", "energy_meV_per_magnetic_atom": 12.7}]}, "structure": {"cell": {"a": 7.147, "b": 4.247, "c": 8.31, "beta": 108.12}, "sites": [["Rb", "1a", 0, 0, 0], ["Rb", "1e", 0.5, 0.5, 0], ["Cd", "1f", 0, 0.5, 0.5], ["U", "1g", 0.5, 0, 0.5], ["Se", "2m", 0.2337, 0, 0.6907], ["Se", "2n", 0.2744, 0.5, 0.2973]], "relaxed_in": "r²SCAN+rVV10", "starting_structure": "a calculated one from the Alexandria database"}, "ground_state": {"method": "r²SCAN+rVV10", "program": "dft", "energy_above_hull_meV_per_atom": 22}, "notes_on_the_results": {"notes": ["By their coarse meshes of k-points, the list's energies can be several meV off.", "The magnetic order is undecided, since the lowest states are too close to rank with confidence. One of them has a net moment of 2.0 μB per formula unit, and the values are for another. Spins are parallel out to 4.25 Å, and opposed in all of the U–U pairs at 7.15 Å and in 2/3 at 8.31 Å. The spins form alternating (100) layers, 6.8 Å apart.", "This is the lowest state found from ten collinear starts. The list's distances and energies, per U, are from rougher runs with fewer k-points, on the structure relaxed from parallel spins. With the two compared states relaxed and with the full k-points, this state lies 0.6 meV per U below parallel spins. The gap depends on the order: in r²SCAN+rVV10 and on the same k-points, another state, with a net moment of 2.0 μB per formula unit, has a gap that is 0.05 eV narrower. The list leaves out further states, from +12.7 up.", "Its bands and formation energy have no values with spin–orbit coupling, since the further runs for that didn't find the crystal's gap again, even without the coupling.", "The sizes of their spin moments in μB with the coupling, and in brackets without it, are: U 1.89 (2.03)."]}}